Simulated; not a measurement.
{"formula": "Cs2NaMnI6", "space_group": "P-3m1", "property": "magnetic ground state among collinear orders", "method": {"name": "r²SCAN+U+rVV10 (U = 1.7 eV on Mn)", "program": "dft", "known_error": "On oxides and halides with a U in our tests, it told rightly whether a magnet has a net moment or is an antiferromagnet in 158 of 184, missed measured ordered moments by 0.3 μB on average, and gave an order to 10 of 11 that really have none. Its competing phases and elements may have used any of our builds. Put on one zero, their energies agreed within 0.13 meV per atom in nine of ten, but about one magnetic run in fifty ended in another state."}, "notes": ["The moments are spins alone, and a site's is that within a sphere whose radius is about 0.4 of its atom's shortest bond.", "The values with spin–orbit coupling rest on a further run, with no atom moved and the spins started along c. All the others leave it out.", "The polarisation is averaged over about 0.1 eV."], "caution": "Some of these results are doubtful; see the notes after them.", "structure": {"cell": {"a": 8.046, "c": 7.21}, "sites": [["Cs", "2d", "1/3", "2/3", 0.2594], ["Na", "1a", 0, 0, 0], ["Mn", "1b", 0, 0, 0.5], ["I", "6i", 0.1689, 0.8311, 0.725]], "relaxed_in": "r²SCAN+U+rVV10 (U = 1.7 eV on Mn)", "starting_structure": "a calculated one from the Alexandria database"}, "values": {"magnetic_order": "ferromagnetic", "kind_of_order_is_decided_in_this_method": false, "net_moment_μB_per_formula_unit": 4.0, "magnetisation_T": 0.12, "site_moments_μB": {"Mn": 4.41, "I": -0.07}, "spin_polarisation_at_fermi_level_percent": 99, "whole_band_gap_of_the_insulating_spin_eV": 3.19, "with_spin_orbit": {"sizes_of_spin_moments_μB": {"Mn": 4.43}, "net_spin_moment_μB_per_formula_unit": 4.08}, "without_it_on_the_same_k_points": {"sizes_of_spin_moments_μB": {"Mn": 4.41}, "net_spin_moment_μB_per_formula_unit": 4.0}, "list_of_orders": [{"order": "spins opposed in all of the Mn–Mn pairs at 7.21 Å and none at 8.05 Å", "energy_meV_per_magnetic_atom": -0.1}, {"order": "parallel spins", "energy_meV_per_magnetic_atom": 0}, {"order": "spins opposed in half of the Mn–Mn pairs at 7.21 Å and none at 8.05 Å", "energy_meV_per_magnetic_atom": 0.0}, {"order": "spins opposed in none of the Mn–Mn pairs at 7.21 Å and 1/3 at 8.05 Å", "energy_meV_per_magnetic_atom": 27}]}, "ground_state": {"method": "r²SCAN+U+rVV10", "program": "dft", "energy_above_hull_meV_per_atom": 52}, "notes_on_the_results": {"notes": ["By their coarse meshes of k-points, the list's energies can be several meV off.", "The magnetic order is undecided, since the lowest states are too close to rank with confidence. One of them has opposed spins and no net moment, and the values are for another.", "This is the lowest state found from eight collinear starts. The list's distances and energies, per Mn, are from rougher runs with fewer k-points, on the structure relaxed from parallel spins. With the full k-points, and relaxed only where that promised a gain, the best other state lies 0.1 meV per Mn higher. The list leaves out further states, from +80 up.", "The Mn ions lie on a symmetry axis and, by a rough count from the net moment, may have their d level partly filled. Uniform strains that split it led to no clearly lower state, but no run started from a Jahn–Teller distortion that alternates from ion to ion. So r²SCAN+U+rVV10 could have missed a gap that needs such a distortion, or an order of the orbitals or charges.", "The electrons with a U may settle in several states, and this is the lowest that a search found in this cell.", "It is a half-metal, with its gap in the minority spin.", "The crystal comes out as a metal with its U, which suits insulators: a U favours moments, and an order of charges or orbitals that would open a gap can be missed.", "Spin–orbit coupling takes the ground state's density of states at the Fermi level from 0.18 to 0.27 per eV per atom."]}}